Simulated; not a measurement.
{"formula": "Ta14V", "space_group": "P4_2/mnm", "property": "electric field gradients and quadrupole couplings", "method": {"name": "r²SCAN", "program": "dft", "known_error": "In our tests on 74 crystals, 83 quadrupole couplings of various elements lay typically 10% from the measured ones, and within 25% four times in five, though small ones can be far off."}, "notes": ["The gradients are for atoms at rest. Vzz is the tensor's principal value of largest size. A coupling is the size of eQVzz/h, for the isotope's tabulated quadrupole moment Q (Stone, IAEA, INDC(NDS)-0833, 2021). A site's number counts its element's sites in the structure's order.", "Spin–orbit coupling is left out, which can move the gradients at and beside Ta. In our tests it moved some heavy elements' by next to nothing, and Bi's in Bi₂Se₃ by over half."], "caution": "Some of these results are doubtful; see the notes after them.", "values": {"sites": {"Ta1": {"Vzz_1e21_V_per_m2": -8.84, "asymmetry": 0.39, "isotope": "181Ta", "quadrupole_coupling_size_MHz": 678, "highest_NQR_line_MHz": 143}, "Ta2": {"Vzz_1e21_V_per_m2": 11.7, "asymmetry": 0.1, "isotope": "181Ta", "quadrupole_coupling_size_MHz": 900, "highest_NQR_line_MHz": 193}, "Ta3": {"Vzz_1e21_V_per_m2": 16.6, "asymmetry": 0.41, "isotope": "181Ta", "quadrupole_coupling_size_MHz": 1269, "highest_NQR_line_MHz": 267}, "Ta4": {"Vzz_1e21_V_per_m2": 21.5, "asymmetry": 0.17, "isotope": "181Ta", "quadrupole_coupling_size_MHz": 1645, "highest_NQR_line_MHz": 351}, "V": {"Vzz_1e21_V_per_m2": 1.51, "asymmetry": 0.8, "Vzz_axis": "at right angles to c", "isotope": "51V", "quadrupole_coupling_size_MHz": 1.89, "highest_NQR_line_MHz": 0.378}}}, "structure": {"cell": {"a": 10.128, "c": 5.288}, "sites": [["Ta", "4f", 0.3965, 0.3965, 0], ["Ta", "8i", 0.0669, 0.7427, 0], ["Ta", "8i", 0.1285, 0.4651, 0], ["Ta", "8j", 0.1789, 0.1789, 0.2509], ["V", "2a", 0, 0, 0]], "relaxed_in": "r²SCAN", "starting_structure": "a calculated one from the Open Quantum Materials Database"}, "ground_state": {"method": "r²SCAN", "program": "dft", "energy_above_hull_meV_per_atom": 7, "magnetic_order": "none"}, "notes_on_the_results": {"notes": ["By Löwdin's projections, V's d orbitals hold 3.89 electrons, and dxy + dx²−y² − (dxz + dyz)/2 − dz² is −0.05, with z along the axis of Vzz. These counts move charge from anions to cations, so they compare only between sites with like neighbours, and to about 0.03 electron. A positive imbalance makes Vzz more positive, but uneven p orbitals, which aren't counted, often outweigh it.", "At Ta1, Ta2, Ta3 and Ta4, a coarser mesh of k-points may change the gradient by up to a quarter, or by 0.04 × 10²¹ V/m² where it is small."]}, "run_times": {"this_property": ["r²SCAN single point with electric field gradients, 2 runs (30 atoms): 20 s (90 k-points) and 38 s (180 k-points) on 16 vCPUs (Intel Xeon).", "r²SCAN single point (30 atoms, 160 k-points): 34 s on 16 vCPUs (Intel Xeon).", "Together these used 25 vCPU-minutes."]}}